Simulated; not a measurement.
{"formula": "NaScGe2O6", "space_group": "C2/c", "property": "Seebeck coefficient against doping and temperature", "of": {"carriers": "electrons"}, "method": {"name": "Boltzmann equation at a constant relaxation time, on r²SCAN's bands with spin–orbit coupling", "program": "The DFT code and BoltzTraP2 26.3.1", "known_error": "In our only tests with gaps over 1 eV in r²SCAN, on three oxides and TiCoSb, whose gaps reach 2.2 eV, it fell short of all 14 measured coefficients, typically by a third."}, "notes": ["BoltzTraP2 interpolated the bands from 150 k-points that symmetry leaves distinct, and misses further points near the edges by about 2 meV.", "Each mass is that of one parabolic band with as many electrons and the same conductivity or Seebeck coefficient.", "The values without an axis are for grains of all orientations side by side. In so low a symmetry the axes are the conductivity's principal ones, which are found anew at each doping and temperature.", "While one sign of carrier conducts, the coefficient depends on how the relaxation time changes with energy, and not on its length. The second set of values has scattering in proportion to the density of states, which in doped crystals missed measurements by more, nearly always falling short, and sometimes had the wrong sign.", "The highest power factor is sought among the dopings of 10¹⁷ to 10²¹ per cm³ that give the coefficient the carriers' own sign, and leave the Fermi level within 0.5 eV of the gap.", "Doping only moves the Fermi level in the static crystal's bands, which is crude at 10²¹ per cm³. Phonon drag and polarons are left out, and whether the crystal can be so doped or so heated isn't calculated.", "The remaining notes are on the crystal's structure and ground state.", "The gap in r²SCAN is typically 20 to 30% too narrow, by our tests."], "caution": "Some of these results are doubtful; see the notes after them.", "structure": {"cell": {"a": 10.213, "b": 9.132, "c": 5.583, "beta": 107.47}, "sites": [["Na", "4e", 0, 0.1977, 0.25], ["Sc", "4e", 0, 0.599, 0.25], ["Ge", "8f", 0.2107, 0.0917, 0.7586], ["O", "8f", 0.1104, 0.4185, 0.1379], ["O", "8f", 0.1397, 0.0088, 0.9773], ["O", "8f", 0.1408, 0.2635, 0.6882]], "relaxed_in": "r²SCAN", "starting_structure": "a measured one from the Crystallography Open Database"}, "values": {"net_doping_per_cm3": [1e+18, 1e+19, 1e+20, 1e+21], "seebeck_coefficient_microvolt_per_K": {"300 K": [-402, -212, -68, null], "600 K": [-493, -298, -125, null], "900 K": [-548, -352, -168, null]}, "seebeck_coefficient_with_scattering_by_density_of_states_microvolt_per_K": {"300 K": [-351, -166, -41, null], "600 K": [-441, -247, -82, null], "900 K": [-492, -296, -117, null]}, "seebeck_coefficient_by_axis_microvolt_per_K": {"best conducting": {"300 K": [-403, -212, -69, null], "600 K": [-495, -300, -127, null], "900 K": [-551, -354, -171, null]}, "second": {"300 K": [-402, -212, -69, null], "600 K": [-494, -298, -126, null], "900 K": [-549, -352, -169, null]}, "third": {"300 K": [-401, -210, -67, null], "600 K": [-490, -295, -121, null], "900 K": [-543, -346, -162, null]}}, "conductivity_over_relaxation_time_1e18_per_ohm_m_s": {"300 K": [0.056, 0.56, 5.2, null], "600 K": [0.054, 0.53, 5.0, null], "900 K": [0.051, 0.5, 4.8, null]}, "conductivity_over_relaxation_time_by_axis_1e18_per_ohm_m_s": {"best conducting": {"300 K": [0.067, 0.67, 6.3, null], "600 K": [0.064, 0.64, 6.1, null], "900 K": [0.061, 0.61, 5.9, null]}, "second": {"300 K": [0.058, 0.57, 5.4, null], "600 K": [0.055, 0.55, 5.2, null], "900 K": [0.052, 0.52, 5.0, null]}, "third": {"300 K": [0.044, 0.44, 4.0, null], "600 K": [0.041, 0.41, 3.8, null], "900 K": [0.038, 0.38, 3.5, null]}}, "fermi_level_above_the_conduction_band_bottom_eV": {"300 K": [-0.06, 0.01, 0.15, null], "600 K": [-0.17, -0.04, 0.13, null], "900 K": [-0.3, -0.12, 0.1, null]}, "conductivity_mass_in_electron_masses": {"300 K": [0.5, 0.5, 0.54, null], "600 K": [0.53, 0.53, 0.56, null], "900 K": [0.56, 0.56, 0.59, null]}, "seebeck_mass_in_electron_masses": {"300 K": [0.49, 0.49, 0.51, null], "600 K": [0.5, 0.5, 0.51, null], "900 K": [0.51, 0.51, 0.52, null]}, "highest_power_factor_over_relaxation_time_1e10_W_per_m_K2_s": {"300 K": 2.9, "600 K": 7.9, "900 K": 14}, "doping_at_that_power_factor_per_cm3": {"300 K": 3e+19, "600 K": 9e+19, "900 K": 1e+20}, "seebeck_coefficient_at_that_power_factor_microvolt_per_K": {"300 K": -129, "600 K": -135, "900 K": -142}, "gap_of_these_bands_eV": 4.5}, "ground_state": {"method": "r²SCAN", "program": "dft", "energy_above_hull_meV_per_atom": 0, "magnetic_order": "none"}, "notes_on_the_results": {"notes": ["The bands have a gap of 4.50 eV, against a gap of 4.50 eV without spin–orbit coupling.", "Within 0.3 eV of their bottom, the conduction bands have minima at Γ (one valley).", "A null Seebeck coefficient at one doping is where the Fermi level would lie over 0.5 eV beyond the gap, which wasn't calculated."]}, "run_times": {"this_property": ["r²SCAN+SOC single point with band energies, 3 runs (20 atoms, 36 k-points): from 43 s (bands at 51 k-points) to 59 s (bands at 95 k-points) on 16 vCPUs (Intel Xeon), summing to 2.5 min.", "BoltzTraP2, band interpolation and Boltzmann transport (20 atoms, 16 bands, 150 irreducible k-points): 4 s on 4 vCPUs (AMD EPYC).", "BoltzTraP2, band interpolation and search for valleys (20 atoms, 16 bands, 150 irreducible k-points): 2 s on 4 vCPUs (AMD EPYC).", "Together these used 40 vCPU-minutes."]}}